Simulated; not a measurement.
{"formula": "FePd13", "space_group": "C2/m", "property": "Bader charges", "method": {"name": "r²SCAN, with Bader's analysis of the density", "program": "our DFT code", "known_error": "In our tests on over 100 crystals, our DFT code's and VASP's mean charges of an element differed by 0.01 e in the median, and by about 0.3 e at most, in perchlorates, where our DFT code's match a calculation with all the electrons."}, "notes": ["Sites are numbered by element in the order of the structure's list, and are given only where an element's atoms differ by 0.05 e or more.", "A Bader charge is not an oxidation state: in a salt it's usually smaller, and in an alloy it also counts how the atoms share the space.", "Our own script averages the atoms' charges, and gives any maximum of the density on a bond between two like atoms of a non-metal or metalloid to those atoms.", "Electrons between the atoms, as in an electride, count as an atom's unless the density has a maximum there.", "The remaining notes are on the crystal's structure and ground state.", "r²SCAN puts the magnetic metals Cr, Fe and Co too low in energy beside many of their compounds, so one that has been made can seem unstable, most of all where that element is among its competing phases.", "r²SCAN can give a metal moments that are too large, or that the real one lacks, and can choose the wrong order."], "structure": {"cell": {"a": 10.745, "b": 7.626, "c": 5.309, "beta": 101.93}, "sites": [["Fe", "2a", 0, 0, 0], ["Pd", "2c", 0, 0, 0.5], ["Pd", "4i", 0.2263, 0, 0.8768], ["Pd", "4i", 0.3877, 0, 0.5738], ["Pd", "8j", 0.0797, 0.2993, 0.8204], ["Pd", "8j", 0.176, 0.1768, 0.2985]], "relaxed_in": "r²SCAN", "starting_structure": "a calculated one from the Open Quantum Materials Database"}, "values": {"mean_charges_e": {"Fe": 0.86, "Pd": -0.07}, "charges_of_unlike_sites_e": {"Pd1": -0.11, "Pd2": -0.06, "Pd3": -0.04, "Pd4": -0.05, "Pd5": -0.09}, "mean_basin_volumes_Å3": {"Fe": 9.7, "Pd": 15.6}}, "ground_state": {"method": "r²SCAN", "program": "our DFT code", "energy_above_hull_meV_per_atom": 100, "magnetic_order": "ferromagnetic"}, "run_times": {"this_property": ["Our DFT code, r²SCAN single point with Bader charges (14 atoms, 448 k-points, spin-polarised): 96 s on 16 vCPUs (AMD EPYC)."]}}